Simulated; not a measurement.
{"formula": "Sc2SeSBr2", "space_group": "Pmm2", "property": "one free layer's structure and bands, and the energy to peel it off the crystal", "method": {"name": "r²SCAN+rVV10, with HSE06 for the gap that is marked so", "program": "dft", "known_error": "In our tests its exfoliation energies lay within the wide scatter of measurements for three crystals and 35% under the one measurement for a fourth, the gaps of 11 monolayers were on average a fifth narrower than tunnelling spectra give on a substrate (which itself narrows them), and the ionisation energies of three dichalcogenides were within 0.15 eV of the usual values on a substrate, so that with the narrow gaps their affinities came out 0.4 to 0.6 eV too large, while wide-gap BN's ionisation energy was 1.5 eV too small. Those tests were all without HSE06."}, "notes": ["X lies along the layer's a, and Y along its b.", "The layer is polar, so its ionisation energies and affinities are for its lower face and then its upper one, by the heights in its structure.", "The layer's values leave out spin–orbit coupling.", "The shortest contact between the crystal's layers is Br–Br.", "The layer was relaxed with about 14 Å of vacuum between its images, keeping its symmetry, and wasn't tested for distortions or unstable vibrations. Its cell is converged to about 0.3% by its stress, with any steps made between relaxations in fixed cells.", "The space group and the ground state are the bulk crystal's, as are the sizes of the errors in the later notes, though their warnings about the method hold for the layer too.", "The remaining notes are on the crystal's structure and ground state.", "The gap in r²SCAN+rVV10 is typically 20 to 30% too narrow, by our tests."], "caution": "Some of these results are doubtful; see the notes after them.", "structure": {"free_layer": {"layer_group_in_its_standard_setting": "pmm2", "cell": {"a": 3.778, "b": 5.228, "gamma": 90.0}, "columns": ["element", "x", "y", "height_Å"], "atoms": [["Sc", 0.0, 0.0, -1.03], ["Sc", 0.5, 0.5, 1.051], ["Se", 0.0, 0.5, -0.848], ["S", 0.5, 0.0, 0.733], ["Br", 0.5, 0.0, -2.907], ["Br", 0.0, 0.5, 2.907]], "relaxed_in": "r²SCAN+rVV10"}, "bulk_crystal": {"cell": {"a": 3.784, "b": 5.242, "c": 7.845}, "sites": [["Sc", "1a", 0, 0, 0], ["Sc", "1d", 0.5, 0.5, 0.261], ["Se", "1b", 0, 0.5, 0.0186], ["S", "1c", 0.5, 0, 0.2235], ["Br", "1b", 0, 0.5, 0.4959], ["Br", "1c", 0.5, 0, 0.7607]], "relaxed_in": "r²SCAN+rVV10", "starting_structure": "a calculated one from the Open Quantum Materials Database"}}, "values": {"exfoliation_energy_meV_per_Å2": 14.2, "exfoliation_energy_meV_per_atom": 47, "layer_band_gap_eV": 2.07, "layer_gap_is_direct": null, "layer_least_direct_gap_eV": 2.16, "layer_least_direct_gap_at": "Γ", "layer_band_gap_hse06_eV": 2.71, "layer_ionisation_energy_eV": [6.78, 6.58], "layer_electron_affinity_eV": [4.71, 4.5], "layer_step_in_vacuum_level_eV": 0.2, "layer_magnetic_order": "none", "layer_thickness_between_outermost_nuclei_Å": 5.81, "layer_strain_when_freed_percent": {"least": -0.3, "greatest": -0.2}, "layer_spacing_in_the_crystal_Å": 7.85, "shortest_contact_between_layers_Å": 3.84}, "ground_state": {"method": "r²SCAN+rVV10", "program": "dft", "energy_above_hull_meV_per_atom": 11, "magnetic_order": "none"}, "notes_on_the_results": {"notes": ["The layer's gap comes out indirect, with its valence top at Γ and its conduction bottom at X, but by under 0.1 eV, too little for the method to settle.", "In HSE06, by the DFT code, at the same positions and without spin–orbit coupling or a dipole correction, the layer's gap is 2.71 eV, indirect by 0.12 eV. The crystal's gap in HSE06 is 2.55 eV."]}, "run_times": {"this_property": ["r²SCAN+rVV10 single point, 5 runs (6 atoms): from 6 s (120 k-points) to 9 s (30 k-points, cell with vacuum) on 4 vCPUs, summing to 40 s.", "r²SCAN+rVV10 relaxation in a fixed cell, 4 runs (6 atoms, 30 k-points, cell with vacuum): from 10 s (4 steps) to 11 s (5 steps) on 4 vCPUs (AMD EPYC), summing to 41 s.", "r²SCAN+rVV10 single point with band energies, 2 runs (6 atoms, 30 k-points, cell with vacuum): 19 s (bands at 28 k-points) and 22 s (bands at 58 k-points) on 4 vCPUs (Intel Xeon).", "HSE06 single point with band energies (6 atoms, 30 k-points, bands at 1 k-point): 12 s on 16 vCPUs (Intel Xeon).", "HSE06 single point (6 atoms, 72 k-points): 5 s on 16 vCPUs (AMD EPYC).", "Together these used 13 vCPU-minutes."]}}